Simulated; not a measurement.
{"formula": "SrMnAsF", "space_group": "P4/nmm", "property": "magnetic ordering temperature, exchange couplings and magnons", "method": {"name": "r²SCAN linear response, with a classical Monte Carlo", "program": "The DFT code and UppASD 6.0.2"}, "notes": ["The spins are turned slightly, with all the electrons free to relax, and the energy is mapped on E = −Σ J e·e over pairs of unit vectors, so a positive J favours parallel spins.", "The Curie–Weiss temperature is much rougher than an ordering temperature, and can have the wrong sign where couplings compete.", "A coupling's neighbours are the number of such pairs that an atom of its first site has, on average.", "With the same couplings, quantum spins S would have mean-field and Curie–Weiss temperatures (S + 1)/S times as large as these classical ones.", "The remaining notes are on the crystal's structure and ground state.", "r²SCAN can choose the wrong magnetic order, or give one to a crystal that really has none."], "caution": "Some of these results are doubtful; see the notes after them.", "values": {"neel_temperature_K": 228, "mean_field_temperature_K": 1040, "curie_weiss_temperature_K": -2490, "model_keeps_the_order": true, "magnon_bandwidth_meV": 122, "fastest_magnon_speed_km_per_s": 31, "mean_spins_with_what_they_induce_μB": {"Mn": 4.49}, "chief_couplings": [{"pair": "Mn–Mn", "distance_Å": 2.92, "neighbours": 4, "spins": "opposed", "J_meV": -113.5}, {"pair": "Mn–Mn", "distance_Å": 4.13, "neighbours": 4, "spins": "parallel", "J_meV": -49.4}, {"pair": "Mn–Mn", "distance_Å": 5.84, "neighbours": 4, "spins": "parallel", "J_meV": 2.1}]}, "structure": {"origin_choice": 2, "cell": {"a": 4.129, "c": 9.104}, "sites": [["Sr", "2c", 0.25, 0.25, 0.3485], ["Mn", "2a", 0.75, 0.25, 0], ["As", "2c", 0.25, 0.25, 0.835], ["F", "2b", 0.75, 0.25, 0.5]], "relaxed_in": "r²SCAN", "starting_structure": "a calculated one from the Open Quantum Materials Database"}, "ground_state": {"method": "r²SCAN", "program": "dft", "energy_above_hull_meV_per_atom": 0, "magnetic_order": "antiferromagnetic"}, "notes_on_the_results": {"notes": ["In this calculation it is an insulator.", "All of one atom's couplings add up to: Mn +269 meV. In such a sum each counts as positive where it favours this order. The model fades them out between 7 and 14 Å, and each sum is of the faded ones, though the chief couplings are given whole. In the model, parallel spins lie 457 meV per spin above this order, with the structure held.", "This order isn't quite stable in the model, but cooling it in UppASD finds nothing that is lower by a thousandth of its energy.", "In one direction its order has next to no stiffness, since its layers or chains are hardly coupled or since couplings cancel, and a lone layer or chain of such spins never quite orders. So the Monte Carlo's figure is only an estimate: the temperature at which the order spreads across the finite sample that was simulated, or across one of its layers. Whether and where the real crystal orders would depend on its anisotropy and on quantum fluctuations, which are left out. Couplings that oppose this order cancel 43% of those that favour it. The Monte Carlo's figure is sensitive to errors in that share.", "The magnons are from linear spin-wave theory without anisotropy. The long waves' speed in the slowest direction couldn't be settled.", "The response is on a k-mesh of 128 points, with a smearing of 0.05 eV.", "For Cr, Mn, Fe and Ni, r²SCAN's couplings are usually too strong (judging by Alaei et al., arXiv:2504.15764). Classical spins order too low, which partly hides that in the temperature.", "The remaining notes are on the crystal's structure and ground state.", "Without a U, the gap in r²SCAN of a compound with moments on an open d shell can be several times too narrow."]}, "run_times": {"this_property": ["r²SCAN single point (8 atoms, 100 k-points, spin-polarised, light settings): 11 s on 4 vCPUs (AMD EPYC).", "r²SCAN single point with exchange couplings (8 atoms, 128 k-points, spin-polarised): 6.7 min on 4 vCPUs (Intel Xeon).", "UppASD, classical Heisenberg Monte Carlo temperature scan with the model's ground state and spin waves (2 spins and 158 couplings per cell, supercells of some thousands of spins): 5.0 min on 2 vCPUs (AMD EPYC).", "UppASD, classical Heisenberg Monte Carlo temperature scan with the model's ground state and spin waves, repeated with runs 16 times as long (2 spins and 158 couplings per cell, supercells of some thousands of spins): 38 min on 4 vCPUs (AMD EPYC).", "Together these used 3.1 vCPU-hours."]}}